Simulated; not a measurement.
{"formula": "Dy2OS2", "space_group": "P2_1/c", "property": "point defect", "of": {"defect": "Tm on Dy's site", "site": ["Dy", "4e", 0.0763, 0.1434, 0.3218]}, "method": {"name": "HSE06 supercell at one k-point, with the atoms held where r²SCAN left them after a search in PBEsol, and corrected for its size, with the 4f electrons of Tm held in the core, as many as Tm³⁺ has", "program": "VASP 6.6.1, with our DFT code for the band gap and the permittivities, and pydefect 0.10.1 for the correction", "known_error": "This sort of defect wasn't checked systematically, but donors' levels deeper than 0.1 eV were 0.3 eV from measured ones on average, and anion vacancies' 0.5 eV; any level at which the 4f shell of Tm gains or loses an electron is missing, and so is any charge that needs one; it binds localised holes less deeply than our study in r²SCAN, by up to 2 eV in the widest gaps."}, "notes": ["The 4f electrons of Tm are held in the core, so any band edge, level or trapping that they would bring is left out.", "An electron that might trap itself beside it wasn't sought. Only the nearest neighbours are listed, so longer bonds may be left out.", "The remaining notes are on the crystal's structure and ground state.", "Dy is calculated as trivalent, with its 4f electrons held in the core, so their moment and levels are left out. Its PAW file is pslibrary's, regenerated with an added f projector that was set by agreement with VASP.", "The gap in r²SCAN is usually too narrow, but the 4f levels that are left out, above all Pr's and Tb's, can really lie inside a wide gap, and make the real one narrower still."], "caution": "Some of these results are doubtful; see the notes after them.", "values": {"host_band_gap_eV": 3.54, "stable_charges": [0], "transition_levels": []}, "structure": {"cell": {"a": 8.256, "b": 6.879, "c": 6.849, "beta": 99.44}, "sites": [["Dy", "4e", 0.0763, 0.1434, 0.3218], ["Dy", "4e", 0.3613, 0.5539, 0.2497], ["O", "4e", 0.1166, 0.0871, 0.6498], ["S", "4e", 0.1801, 0.6344, 0.5754], ["S", "4e", 0.4236, 0.2229, 0.4697]], "relaxed_in": "r²SCAN", "starting_structure": "a measured one from the Crystallography Open Database"}, "ground_state": {"method": "r²SCAN", "program": "our DFT code", "energy_above_hull_meV_per_atom": 9, "magnetic_order_without_4f_moments": "none"}, "notes_on_the_results": {"notes": ["Charges from +2 to −2 were calculated, in a supercell of 60 atoms whose images lie 9.7 Å apart. There, at one mean-value k-point, away from Γ, VASP relaxed 17 defect structures with PBEsol, and then, with r²SCAN, the best at each charge that the defect held. A relaxation stops, often at its first step in the second functional, once it is predicted to gain under 4 meV more in the first or 8 meV in the second, and that gain is counted. One that runs out of steps may have up to 50 meV left. The size correction (after Kumagai and Oba) uses a static permittivity of 15.8 to 16.8 by axis. Of two sites it is on the one that is lowest at a charge of 0, by 0.06 eV in PBEsol. Its other charges were started only there, and on another site its levels may differ.", "VASP then ran HSE06 on two of the defect's structures and on the perfect cell, with the atoms held. Those are the states that were stable in r²SCAN or might become so, and the hybrid hasn't tested any other charge. The valence-band top is the perfect cell's highest level, moved by r²SCAN's step from its k-point to the true top, and the gap of 3.5 eV is HSE06's by our DFT code. The 4f electrons of Dy are held in the core, so any band edge, level or trapping that they would bring is left out.", "The defect is neutral at every Fermi level, with no level found in the gap. No positive state was found to be stable in the gap (though the crossing (+1/0) lies only 0.11 eV inside the valence band). No negative state was found to be stable in the gap.", "Counting from the valence-band top, the study from r²SCAN's energies, in the same gap, has (+1/0) at 0.09 eV. That study's energy at a charge of +1 isn't plain r²SCAN's, whose self-interaction tends to spread a carrier. The trapped hole's energy is taken from its orbital, as calculated in the same structure without that carrier.", "At a charge of 0, it has 3 O at 2.21 to 2.24 Å and 3 S at 2.75 to 2.94 Å, where Dy had 3 O at 2.25 to 2.28 Å and 3 S at 2.78 to 2.93 Å.", "HSE06 often makes so wide a gap too narrow, by a few tenths of an eV or, in the widest, by over 2 eV, so levels may lie further from one edge or both than is given, and one just inside the true gap may be missed."]}, "run_times": {"this_property": ["Our DFT code, r²SCAN single point (20 atoms, 30 k-points): 12 s on 4 vCPUs (AMD EPYC).", "Our DFT code, HSE06 single point with band energies (20 atoms, 30 k-points, bands at 1 k-point): 2.5 min on 16 vCPUs (AMD EPYC).", "Our DFT code, r²SCAN single point with band energies (20 atoms, 54 k-points, bands at 4 k-points): 19 s on 4 vCPUs (AMD EPYC).", "Our DFT code, r²SCAN DFPT Γ-point phonons, permittivity and Born charges with their ground state (20 atoms, 30 k-points, 288-point k-mesh for the field's response in a reduced basis): 11 min on 16 vCPUs (AMD EPYC).", "pydefect, finite-size charge corrections, 22 runs: 2 to 6 s each on 4 vCPUs, summing to 71 s.", "Its runs, timed or not, include those on the perfect crystal, and the semilocal search for the defect's structures."]}}